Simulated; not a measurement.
{"subject": "cubic BN with Se on 6.25% of the N sites (5.3×10²¹ cm⁻³)", "series": ["Dopants on 6.25% of the N sites of cubic BN (5.3×10²¹ cm⁻³)", "Se on N in cubic BN"], "host": {"name": "cubic BN", "space_group": "F-43m", "conventional_vectors_ang": {"a": [3.61, 0.0, 0.0], "b": [0.0, 3.61, 0.0], "c": [0.0, 0.0, 3.61]}, "about": "Its lattice was relaxed beforehand in our DFT code, with r²SCAN.", "conduction_edge_at": "X", "valence_edge_at": "Γ"}, "cell": {"about": "One neutral dopant in a periodic cell with the undoped lattice, so the dopants form an ordered array, all of them substitutional, with no pairs, clusters or compensating defects. It doesn't show whether so much can be dissolved, or how much of it would be active in a real sample. In particular, one neutral dopant can't form a negative DX centre by taking another's electron.", "formula": "B16N15Se", "nearest_dopants_apart_ang": 6.3, "vectors_ang": [[-3.61, 3.61, 3.61], [3.61, -3.61, 3.61], [3.61, 3.61, -3.61]]}, "structure": {"method": "r²SCAN in VASP 6.6.1 (our patched build), on a k-mesh of 4×4×4, shifted off Γ, with our own optimiser. PBEsol first relaxed 6 starts with no symmetry in a cell of 64 atoms: the dopant on its site, with its neighbours moved out or in, with a bond broken in either of two ways, and shaken. r²SCAN then relaxed the lowest few there, each with the symmetry that it nearly had, and the best once more with no symmetry and a bond stretched. The lowest, and up to three others that might be lower at this concentration, were then relaxed in this cell. A form with less symmetry is taken only if it's lower by about 0.03 eV. In r²SCAN, a dopant whose valence differs from the replaced atom's began with a moment, and unless one is given lost it, or was lower without it. A hybrid's own relaxation, which wasn't run, might trap a carrier that this leaves free.", "site": "N site, beside 4 B", "point_group": "-43m", "keeps_the_site's_symmetry": true, "dopant's_move_ang": 0.0, "bonds_ang": ["B 1.851", "B 1.851", "B 1.851", "B 1.851"], "the_replaced_atom's_bonds_ang": ["B 1.563", "B 1.563", "B 1.563", "B 1.563"], "atoms_near_the_dopant_ang": ["Se 0.000 0.000 0.000", "B -1.069 1.069 1.069", "B -1.069 -1.069 -1.069", "B 1.069 1.069 -1.069", "B 1.069 -1.069 1.069", "N 0.013 -1.843 1.843", "N 0.013 1.843 -1.843", "N -1.843 0.013 1.843", "N 1.844 1.843 -0.013", "N 1.844 -0.013 1.843", "N -1.843 1.843 0.013", "N -0.013 1.843 1.843", "N -0.013 -1.843 -1.843", "N 1.843 0.013 -1.843", "N 1.843 -1.843 0.013", "N -1.843 -0.013 -1.843", "N -1.843 -1.843 -0.013", "B -0.884 -0.884 2.717", "B 2.718 0.884 0.884", "B -0.884 2.717 -0.884", "B 0.884 -2.717 -0.884", "B 0.884 2.717 0.884", "B 0.884 0.884 2.717", "B 0.884 -0.884 -2.717", "B -0.884 -2.717 0.884", "B 2.717 -0.884 -0.884", "B -0.884 0.884 -2.717", "B -2.717 0.884 -0.884", "B -2.717 -0.884 0.884"]}, "lattice_strain": {"method": "r²SCAN in VASP 6.6.1 (our patched build): the doped cell's stress, less the undoped cell's and corrected for the plane waves' cutoff and the forces left on its atoms, over the host's stiffness. This is the strain that would free the cell, to first order, averaged over the dopant's orientations. It includes the free carriers' own effect. The bands below are at the undoped lattice, and the gap's further change is the undoped host's under this strain, in r²SCAN.", "known_error": "Against measured lattices, for 17 dopants in Si, Ge, diamond, GaAs, GaSb and two oxides, the median error in the strain over the dopants' density was 0.25 Å³, or 9%, with every sign right, which passed our check. In those oxides, Nb's in SrTiO₃ was 1% too large, and Sn's in In₂O₃ 37% too small. It has no layered host.", "mean_linear_strain_percent": 2.467, "linear_strain_over_the_dopants'_density_ang3": 4.64, "gap's_further_change_eV": -0.097}, "bands": {"method": "Each method is a self-consistent run in VASP 6.6.1 (our patched build) on the structure above, with a Gaussian smearing of 0.08 eV and no spin–orbit coupling. Our own script unfolds its orbitals by projecting them on the host's Bloch states. A doped cell's band edge is where most of the weight of the host's edge state has gone, so the dopant's own states may lie in the gap beyond it. Where the dopant splits degenerate states, an edge or valley is the mean of those that fold onto one k-point of the cell. Changes are from the same cell with no dopant, and an edge's own shift is against the mean potential at the cores of the host's atoms beyond the dopant's neighbours. A share on an atom is that of the weight within all the atoms' spheres. Carriers count as free where over half of their orbital (or 35%, if that gives a whole number of them) lies on the host's few states nearest the edge, or nearly all on its nearest dozen, and the edge itself holds some. Two filled orbitals that share one such state evenly count as one. The plane waves reach 430 eV, with the PAW files B_GW, N_GW and Se_GW. The undoped host's Fermi surface for that many carriers comes from fine k-meshes of its primitive cell, in the same method, at 0 K, and gives the rigid bands' values. The unfolded band's shift and slope at 2 pairs of k-points then give the values with the dopant, and those with the same carriers in a uniform background in its place. Those points lie away from the array's Bragg planes, on HSE06's surface for the nearest of 0.5, 1, 2 or 3 carriers in the cell. An ordered array also slows an orbital just by mixing in the host's states that it folds nearby, as a random alloy wouldn't. So the slope is divided by that which the same mixture of up to 14 of the nearest would have in the rigid bands. The Fermi level and the edges keep the array's repulsion between those states, except among nearly level ones, whose mean is taken. The optical mass is ne²/ε₀ωp², with ωp unscreened, so a measured plasma edge lies lower by about √ε∞. It has no enhancement by phonons. None of these functionals has the carriers' dynamical screening, which narrows a real doped crystal's gap, and only the hybrid has part of their exchange. The array folds host states near the conduction edge onto each other, and the dopant's self-consistent potential mixes them. The scattering potential is the root-mean-square matrix element between those that first become nearly level, about 0.00 eV from the edge and 1.74 Å⁻¹ apart, times the cell's volume. Where a second band is nearly level at the same wavevector, the mean includes the element with it too, which may be zero by symmetry. In the Born approximation the rate of scattering between them goes as its square. It isn't a mobility, and says nothing of scattering between other states. It's left out where the dopant mixes them strongly with further levels. Levels are from the doped cell's valence edge, and their ranges are over the k-points that were run. The dopant's own are the states with over a quarter of their weight on it, within the energies that were looked at.", "known_error": "The masses missed our check against measured plasma energies: for 10 pairs of host and dopant, HSE06's median error was 32%, and the meta-GGAs' 19 to 34%. In HSE06, Mo in In₂O₃ got no mass, and counts as a miss. P in Ge was within 1%, Sn in In₂O₃ about 10% too light, C in GaAs 45% too heavy, and Nb in SrTiO₃ 65% too light. Two labs' masses for Al in ZnO themselves differ by a factor of 1.8. The rise of the absorption edge, or of the Fermi level over the valence edge, missed our check: for 10 donors in oxides and GaN, HSE06's was always above the measured one, by a median of 0.24 eV, or 82%, and the meta-GGAs' by 0.23 to 0.29 eV. It had the right order in 39 of the 41 pairs of one lab's samples that differ by over 0.05 eV. The gap's narrowing by carriers missed our check: for Si in β-Ga₂O₃ and Zn in GaAs, HSE06 gave only about 12% of that inferred from measurements, and the meta-GGAs about 5%. In our tests on F in ZnO and Al in Si, a cutoff of 620 eV with finer grids moved the meta-GGAs' change of gap, Fermi level and mass by at most 1%. For Al in 54 atoms of Si, a finer k-mesh moved HSE06's by 3%, 1% and under 1%. The array's shape matters. For 147 dopants in two shapes of cell, scaled to one concentration, r²SCAN's change of gap differed by a median of 0.012 eV (28% of it), and for one in ten by over 0.04 eV, or more than its own size. Between two shapes of cell, for 120 donors and acceptors in r²SCAN, the dopant's effect on the Fermi level differed by a median of 0.006 eV (2% of its depth), and for one in ten by over 0.04 eV (9%). Its effect on the mass differed by under 4% of the mass for nine in ten.", "HSE06, a screened hybrid": {"k_mesh": "3×3×3, through Γ", "spin": "It was run without spin.", "outcome": "Each dopant gives 1 free electron to the host's conduction band, or 5.3×10²¹ cm⁻³.", "undoped_gap_eV": 5.787, "gap_change_eV": -0.883, "conduction_edge": {"shift_eV": -0.545, "weight_kept_percent": 97, "on_the_dopant_percent": 10.0, "split_between": [{"shift_eV": -1.167, "weight_percent": 31}, {"shift_eV": -0.251, "weight_percent": 66}]}, "valence_edge": {"shift_eV": 0.337, "weight_kept_percent": 81, "on_the_dopant_percent": 16.0, "split_between": [{"shift_eV": -1.389, "weight_percent": 15}, {"shift_eV": 0.337, "weight_percent": 81}]}, "free_electrons": {"undoped_in_a_uniform_background": {"gap_change_eV": -0.188, "optical_mass_in_electron_masses": 0.452, "unscreened_plasma_energy_eV": 4.03}, "undoped_with_rigid_bands": {"optical_mass_in_electron_masses": 0.467, "unscreened_plasma_energy_eV": 3.96, "states_at_the_fermi_level_per_eV_cm3": 7.8e+21}}, "band_at_the_fermi_surface": {"slope_over_the_undoped_band's": 1.04, "at_each_pair_of_k_points": [1.03, 1.05], "with_only_the_seven_nearest_put_down_to_the_array": 1.04, "with_the_array's_own_slowing": 1.03, "weight_kept_percent": 84, "on_the_dopant_percent": 11.0, "mostly_in_its_shell": "d", "on_the_replaced_atom_when_undoped_percent": 2.2}, "scattering_potential_for_electrons_eV_ang3": 57.0, "notes": ["The dopant's effect on the Fermi level's depth is uncertain. Against the uniform background it's -0.16 eV by the sampled k-points, but -0.35 eV by the two cells' own k-meshes, of a depth of 1.05 eV."]}, "r²SCAN, a meta-GGA": {"k_mesh": "6×6×6, shifted off Γ", "spin": "It was run without spin.", "outcome": "Each dopant gives 1 free electron to the host's conduction band, or 5.3×10²¹ cm⁻³.", "undoped_gap_eV": 4.99, "gap_change_eV": -0.703, "conduction_edge": {"shift_eV": -0.39, "weight_kept_percent": 97, "on_the_dopant_percent": 10.0, "split_between": [{"shift_eV": -0.888, "weight_percent": 31}, {"shift_eV": -0.154, "weight_percent": 66}]}, "valence_edge": {"shift_eV": 0.313, "weight_kept_percent": 82, "on_the_dopant_percent": 16.0, "split_between": [{"shift_eV": -1.368, "weight_percent": 14}, {"shift_eV": 0.313, "weight_percent": 82}]}, "free_electrons": {"undoped_in_a_uniform_background": {"gap_change_eV": -0.047, "optical_mass_in_electron_masses": 0.478, "unscreened_plasma_energy_eV": 3.92}, "undoped_with_rigid_bands": {"optical_mass_in_electron_masses": 0.48, "unscreened_plasma_energy_eV": 3.91, "states_at_the_fermi_level_per_eV_cm3": 8e+21}, "rigid_bands'_change_with_spin_orbit_coupling": {"fermi_level's_depth_eV": 0.0, "optical_mass_percent": 0}}, "band_at_the_fermi_surface": {"slope_over_the_undoped_band's": 0.99, "at_each_pair_of_k_points": [0.98, 1.0], "with_only_the_seven_nearest_put_down_to_the_array": 0.99, "with_the_array's_own_slowing": 0.97, "weight_kept_percent": 85, "on_the_dopant_percent": 11.0, "mostly_in_its_shell": "d", "on_the_replaced_atom_when_undoped_percent": 2.2}, "scattering_potential_for_electrons_eV_ang3": 46.0, "notes": ["The dopant's effect on the Fermi level's depth is uncertain. Against the uniform background it's -0.15 eV by the sampled k-points, but -0.06 eV by the two cells' own k-meshes, of a depth of 0.98 eV."]}, "TASK, a meta-GGA made for band gaps": {"k_mesh": "6×6×6, shifted off Γ", "spin": "It was run without spin.", "outcome": "Each dopant gives 1 free electron to the host's conduction band, or 5.3×10²¹ cm⁻³.", "undoped_gap_eV": 5.445, "gap_change_eV": -0.829, "conduction_edge": {"shift_eV": -0.46, "weight_kept_percent": 97, "on_the_dopant_percent": 11.0, "split_between": [{"shift_eV": -1.028, "weight_percent": 31}, {"shift_eV": -0.192, "weight_percent": 66}]}, "valence_edge": {"shift_eV": 0.369, "weight_kept_percent": 82, "on_the_dopant_percent": 16.0, "split_between": [{"shift_eV": -1.39, "weight_percent": 14}, {"shift_eV": 0.369, "weight_percent": 82}]}, "free_electrons": {"undoped_in_a_uniform_background": {"gap_change_eV": -0.117, "optical_mass_in_electron_masses": 0.45, "unscreened_plasma_energy_eV": 4.04}, "undoped_with_rigid_bands": {"optical_mass_in_electron_masses": 0.456, "unscreened_plasma_energy_eV": 4.01, "states_at_the_fermi_level_per_eV_cm3": 7.5e+21}}, "band_at_the_fermi_surface": {"slope_over_the_undoped_band's": 1.0, "at_each_pair_of_k_points": [0.98, 1.01], "with_only_the_seven_nearest_put_down_to_the_array": 1.0, "with_the_array's_own_slowing": 0.98, "weight_kept_percent": 84, "on_the_dopant_percent": 11.0, "mostly_in_its_shell": "d", "on_the_replaced_atom_when_undoped_percent": 2.1}, "scattering_potential_for_electrons_eV_ang3": 52.0, "notes": ["The dopant's effect on the Fermi level's depth is uncertain. Against the uniform background it's -0.18 eV by the sampled k-points, but -0.07 eV by the two cells' own k-meshes, of a depth of 1.04 eV."]}, "LAK, a meta-GGA made for gaps and bonding": {"k_mesh": "6×6×6, shifted off Γ", "spin": "It was run without spin.", "outcome": "Each dopant gives 1 free electron to the host's conduction band, or 5.3×10²¹ cm⁻³.", "undoped_gap_eV": 5.528, "gap_change_eV": -0.809, "conduction_edge": {"shift_eV": -0.476, "weight_kept_percent": 97, "on_the_dopant_percent": 11.0, "split_between": [{"shift_eV": -1.041, "weight_percent": 31}, {"shift_eV": -0.211, "weight_percent": 66}]}, "valence_edge": {"shift_eV": 0.333, "weight_kept_percent": 83, "on_the_dopant_percent": 16.0, "split_between": [{"shift_eV": -1.388, "weight_percent": 14}, {"shift_eV": 0.333, "weight_percent": 83}]}, "free_electrons": {"undoped_in_a_uniform_background": {"gap_change_eV": -0.099, "optical_mass_in_electron_masses": 0.481, "unscreened_plasma_energy_eV": 3.9}, "undoped_with_rigid_bands": {"optical_mass_in_electron_masses": 0.487, "unscreened_plasma_energy_eV": 3.88, "states_at_the_fermi_level_per_eV_cm3": 8.2e+21}}, "band_at_the_fermi_surface": {"slope_over_the_undoped_band's": 1.0, "at_each_pair_of_k_points": [0.99, 1.01], "with_only_the_seven_nearest_put_down_to_the_array": 1.0, "with_the_array's_own_slowing": 0.98, "weight_kept_percent": 83, "on_the_dopant_percent": 11.0, "mostly_in_its_shell": "d", "on_the_replaced_atom_when_undoped_percent": 2.0}, "scattering_potential_for_electrons_eV_ang3": 51.0, "dopant's_own_levels": [{"shell": "d", "lies": "in the conduction band", "mean_eV": 8.16, "range_eV": [7.98, 8.43], "filled_percent": 0, "on_the_dopant_percent": 32}], "energies_looked_at_eV": [0.0, 8.2], "notes": ["The dopant's effect on the Fermi level's depth is uncertain. Against the uniform background it's -0.18 eV by the sampled k-points, but -0.10 eV by the two cells' own k-meshes, of a depth of 0.93 eV."]}}, "run_times": ["PBEsol relaxation of a doped cell in VASP, 6 runs (64 atoms): 100 to 209 s each on 8 vCPUs (AMD EPYC, Intel Xeon).", "r²SCAN relaxation of a doped cell in VASP, 2 runs (32 to 64 atoms): 177 to 309 s each on 8 vCPUs (AMD EPYC).", "r²SCAN relaxation of a doped cell in VASP (64 atoms): 1,043 s on 32 vCPUs (AMD EPYC).", "r²SCAN bands of the doped cell in VASP (32 atoms): 188 s on 8 vCPUs (AMD EPYC).", "r²SCAN stress of the doped cell in VASP (32 atoms): 440 s on 8 vCPUs (Intel Xeon).", "r²SCAN stress of the undoped cell in VASP (32 atoms): 219 s on 8 vCPUs (AMD EPYC).", "r²SCAN bands of the undoped cell in VASP (32 atoms): 107 s on 8 vCPUs (Intel Xeon).", "r²SCAN bands of the undoped cell with carriers in a uniform background in VASP (32 atoms): 138 s on 8 vCPUs (AMD EPYC).", "TASK bands of the doped cell in VASP (32 atoms): 102 s on 8 vCPUs (Intel Xeon).", "TASK bands of the undoped cell in VASP (32 atoms): 107 s on 8 vCPUs (Intel Xeon).", "TASK bands of the undoped cell with carriers in a uniform background in VASP (32 atoms): 108 s on 8 vCPUs (Intel Xeon).", "LAK bands of the doped cell in VASP (32 atoms): 100 s on 8 vCPUs (Intel Xeon).", "LAK bands of the undoped cell in VASP (32 atoms): 92 s on 8 vCPUs (Intel Xeon).", "LAK bands of the undoped cell with carriers in a uniform background in VASP (32 atoms): 123 s on 8 vCPUs (AMD EPYC).", "HSE06 bands of the doped cell in VASP (32 atoms): 396 s on 16 vCPUs (AMD EPYC).", "HSE06 bands of the undoped cell in VASP (32 atoms): 247 s on 16 vCPUs (Intel Xeon).", "HSE06 bands of the undoped cell with carriers in a uniform background in VASP (32 atoms): 372 s on 16 vCPUs (AMD EPYC)."]}